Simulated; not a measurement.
{"material": "Hf0.5Zr0.5O2 with Y on 9.38% of the cation sites and P on 9.38% of the cation sites, stress-free", "series": ["Hf0.5Zr0.5O2 with 3 X on cation sites and 3 P on cation sites, in a cell of 32 formula units, stress-free: the element X changes", "Hf0.5Zr0.5O2 with n Y on cation sites and n P on cation sites, in a cell of 32 formula units, stress-free: the number n changes", "Fluorite oxides with 3 Y on cation sites and 3 P on cation sites, in a cell of 32 formula units, stress-free: the host changes"], "method": "Plane-wave PAW DFT in our DFT code, with static nuclei, in a neutral periodic cell of 32 formula units, Hf13Zr13Y3P3O64. Structures were searched with the learned potential PET-MAD, which also proposed the steps, and relaxed on r²SCAN+rVV10's forces at the k-point (¼, ¼, ¼). Values in r²SCAN, PBEsol and LDA are each relaxed again in that functional, on its own lattice, and HSE06's are single points on the r²SCAN+rVV10 structures. Energies, gaps and charges are taken on four k-points that include Γ, after a search for lower electronic states, which also tries spin in the main method, and in the others if the gap is narrow. A gap is between the last filled and the first empty level there, a defect's included. The smooth cutoff is centred at 570 eV, or 510 eV in HSE06. The cell's edges are free and its angles held, but for the monoclinic phase's own. The polar phase's long axis is a, its polar and spacer layers alternate along b, and its polar axis is c. Space groups are those of the pure oxides. Each phase was tested for a plateau by relaxing its atoms further, towards 0.001 eV/Å, and then its cell if they moved, and any fall of over 0.5 meV per formula unit was kept. The cations are in one fixed quasi-random arrangement. Coordinations are Hoppe's effective ones, with their weighted bond lengths. The search for the tetragonal phase leans against forms in which Hf and Zr lose their eighth bond, and of two searches for a sevenfold phase, one that keeps it whole is preferred to one that half collapses. Two cells' levels are lined up by the mean electrostatic potential at their O atoms. There is no vibrational, surface or interface energy.", "known_errors": ["The checks against measurements give mean differences, for r²SCAN+rVV10 unless another method is named. Our marks were set beforehand. A value's is in brackets, and changes between compositions or stresses have to be within 50% of their size, with 80% going the right way.", "The polar phase's lattice constants, against measured ones of HfO2 with Ce, Y or Zr and of ZrO2: 0.6% off on 16 values (mark 1%). This met our marks.", "The HSE06 gap, against a film of Hf0.5Zr0.5O2: 6% too high on 1 value (mark 10%). This met our marks.", "The tetragonal phase's energy over the monoclinic's at 0 K, against the heats of that change in hot HfO2 and ZrO2: 28% too high on 2 values (mark 30%); the change is 98% off. This missed our marks.", "Whether the dopants with which one lab found a high remanent polarisation (Y, La, Sr, Ba, Nd, Sm and Er) favour polar over monoclinic HfO2, at 6.25%, more than those with a low one (Al, Ga, In, Mg, Co and Ni): 42 of 42 pairs go the right way. This met our marks. The order within either group wasn't tested.", "Which way HfO2's phases move with more Y, Sr, Ba, Mg or Ce, against experiment: 5 of 6 go the right way. This met our marks. The wrong one is Mg's.", "Other dopants weren't checked, nor the effects of vacancies or strain.", "VASP's r²SCAN+rVV10 differs by 6% on 23 energies (of 36 meV per formula unit on average).", "In undoped crystals, on 33 energies (of 47 meV per formula unit on average), the differences from the RPA are 6% for r²SCAN+rVV10, 33% for r²SCAN, 13% for PBEsol, 35% for LDA and 50% for HSE06.", "A doped cell's stress-free phases are searched twice, the second time harder. So a lower form may remain.", "Another quasi-random arrangement of the dopants changed 84 energies between phases by 24% on average, and 28 meV per formula unit at most."], "doubts": ["Some of these results are doubtful; see the notes after them."], "energy_over_the_monoclinic_phase_meV_per_formula_unit": {"antipolar orthorhombic (Pbca)": {"r²SCAN+rVV10": 33.9, "PBEsol": 53.8, "LDA": 53.6, "HSE06": 53.5, "methods_agree_on_the_sign": "yes among these, but there is no value in r²SCAN"}, "tetragonal (P4₂/nmc)": {"r²SCAN+rVV10": -144.4, "PBEsol": -107.0, "LDA": -122.8, "HSE06": -114.9, "methods_agree_on_the_sign": "yes among these, but there is no value in r²SCAN"}}, "lowest_of_these": {"r²SCAN+rVV10": "tetragonal", "PBEsol": "tetragonal", "LDA": "tetragonal", "HSE06": "tetragonal"}, "r²SCAN+rVV10_over_the_polar_phase_in_two_other_quasi_random_arrangements_searched_once_meV_per_formula_unit": ["no polar phase was found", "no polar phase was found"], "phases": {"polar orthorhombic (Pca2₁)": {"search": "PET-MAD relaxed 59 starts, of which 36 kept this phase, and r²SCAN+rVV10 refined 3.", "not_found": "In r²SCAN+rVV10 it relaxed to a structure nearer to the tetragonal phase. It ended 0.46 Å rms from the pure tetragonal phase, with 11 atoms over 0.7 Å from its sites, and 50% of the way to the polar phase. That end lies at -45.8 meV per formula unit from the monoclinic phase."}, "monoclinic (P2₁/c)": {"search": "PET-MAD relaxed 67 starts, of which 63 kept this phase, and r²SCAN+rVV10 refined 4.", "r²SCAN+rVV10": {"a_b_c_A": [5.363, 5.122, 5.165], "angles_deg": [90.0, 90.0, 99.1], "volume_per_cation_site_A3": 35.02, "by_element": {"Y": {"coordination": 6.3, "bond_A": 2.235, "bader_charge_e": 2.24}, "Hf": {"coordination": 6.1, "bond_A": 2.104, "bader_charge_e": 2.71}, "Zr": {"coordination": 6.5, "bond_A": 2.13, "bader_charge_e": 2.68}, "P": {"coordination": 4.5, "bond_A": 1.632, "bader_charge_e": 3.78}, "O": {"coordination": 2.8, "bond_A": 2.021, "bader_charge_e": -1.38}}}, "PBEsol": {"a_b_c_A": [5.353, 5.122, 5.167], "angles_deg": [90.0, 90.0, 99.5]}, "LDA": {"a_b_c_A": [5.272, 5.044, 5.137], "angles_deg": [90.0, 90.0, 98.8]}, "gap_eV": {"r²SCAN+rVV10": 4.09, "PBEsol": 3.63, "LDA": 3.63, "HSE06": 5.27}}, "antipolar orthorhombic (Pbca)": {"search": "PET-MAD relaxed 67 starts, of which 50 kept this phase, and r²SCAN+rVV10 refined 3.", "r²SCAN+rVV10": {"a_b_c_A": [5.297, 5.042, 5.152], "volume_per_cation_site_A3": 34.4, "by_element": {"Y": {"coordination": 6.6, "bond_A": 2.28, "bader_charge_e": 2.26}, "Hf": {"coordination": 6.3, "bond_A": 2.117, "bader_charge_e": 2.71}, "Zr": {"coordination": 6.4, "bond_A": 2.134, "bader_charge_e": 2.68}, "P": {"coordination": 3.9, "bond_A": 1.558, "bader_charge_e": 3.85}, "O": {"coordination": 2.9, "bond_A": 2.022, "bader_charge_e": -1.38}}}, "r²SCAN": {"a_b_c_A": [5.313, 5.059, 5.168]}, "PBEsol": {"a_b_c_A": [5.29, 5.038, 5.147]}, "LDA": {"a_b_c_A": [5.24, 4.997, 5.1]}, "gap_eV": {"r²SCAN+rVV10": 4.01, "r²SCAN": 3.99, "PBEsol": 3.49, "LDA": 3.52, "HSE06": 5.14}}, "tetragonal (P4₂/nmc)": {"search": "PET-MAD relaxed 51 starts, of which 51 kept this phase, and r²SCAN+rVV10 refined 3.", "r²SCAN+rVV10": {"a_b_c_A": [5.126, 5.185, 5.08], "volume_per_cation_site_A3": 33.75, "by_element": {"Y": {"coordination": 7.0, "bond_A": 2.285, "bader_charge_e": 2.27}, "Hf": {"coordination": 6.1, "bond_A": 2.111, "bader_charge_e": 2.73}, "Zr": {"coordination": 6.1, "bond_A": 2.124, "bader_charge_e": 2.69}, "P": {"coordination": 4.0, "bond_A": 1.564, "bader_charge_e": 3.87}, "O": {"coordination": 2.8, "bond_A": 2.018, "bader_charge_e": -1.39}}, "rms_shift_from_the_pure_phase_A": 0.34, "share_of_Hf_and_Zr_with_eight_bonds_of_those_that_vacancies_allow": 0.69}, "r²SCAN": {"a_b_c_A": [5.142, 5.202, 5.094]}, "PBEsol": {"a_b_c_A": [5.121, 5.174, 5.075]}, "LDA": {"a_b_c_A": [5.075, 5.122, 5.033]}, "gap_eV": {"r²SCAN+rVV10": 4.46, "r²SCAN": 4.47, "PBEsol": 3.96, "LDA": 3.98, "HSE06": 5.64}}, "non-polar orthorhombic (Pbcn)": {"search": "PET-MAD relaxed 27 starts, of which 0 kept this phase, and r²SCAN+rVV10 refined 2.", "not_found": "In r²SCAN+rVV10 it relaxed to a structure nearer to the tetragonal phase. It ended 0.41 Å rms from the pure tetragonal phase, with 7 atoms over 0.7 Å from its sites, and 17% of the way to the antipolar phase. That end lies at -120.9 meV per formula unit from the monoclinic phase."}}, "r²SCAN+rVV10_structure_of_the_polar_start's_end": {"cell_A": [[10.593, 0.0, 0.0], [0.0, 10.156, 0.0], [0.0, 0.0, 10.205]], "fractional_positions": {"Y": "0.0052 0.0079 0.0300; 0.4869 0.2454 0.2691; 0.5092 0.5018 0.4961", "Hf": "0.0339 0.0061 0.5217; 0.0016 0.2566 0.7657; 0.0113 0.5144 0.4984; 0.9910 0.7464 0.2739; 0.2900 0.2084 0.5289; 0.2690 0.7239 0.5031; 0.4811 0.2638 0.7778; 0.4926 0.5435 0.9765; 0.5079 0.7558 0.2317; 0.7600 0.9965 0.7771; 0.7508 0.2622 0.9942; 0.7772 0.2258 0.5167; 0.7814 0.7642 0.0137", "Zr": "0.0075 0.2480 0.2795; 0.9939 0.5025 0.0118; 0.9855 0.7427 0.7592; 0.2524 0.9986 0.2623; 0.2432 0.0001 0.7815; 0.2375 0.2546 0.0149; 0.2325 0.5047 0.7479; 0.2430 0.7362 0.0337; 0.5115 0.0275 0.0150; 0.5354 0.9902 0.5062; 0.7464 0.0317 0.2527; 0.7393 0.4996 0.7375; 0.7809 0.7404 0.5034", "P": "0.2368 0.4918 0.2621; 0.4752 0.8020 0.7673; 0.6720 0.4661 0.2426", "O": "0.1409 0.1243 0.1571; 0.1345 0.1473 0.4046; 0.1558 0.1313 0.6549; 0.1111 0.1406 0.8956; 0.0545 0.3518 0.1200; 0.1433 0.4180 0.3548; 0.0831 0.3923 0.6426; 0.1433 0.3889 0.8930; 0.1599 0.5844 0.1649; 0.1121 0.6618 0.4043; 0.1344 0.6456 0.6448; 0.0854 0.6467 0.9081; 0.1170 0.8597 0.1760; 0.1996 0.9076 0.4422; 0.0870 0.8983 0.6834; 0.1807 0.8950 0.9316; 0.3784 0.1269 0.1352; 0.3878 0.0769 0.3945; 0.4135 0.1007 0.6449; 0.3566 0.1257 0.8932; 0.3027 0.3846 0.1804; 0.3965 0.3347 0.4332; 0.3237 0.3343 0.6859; 0.4023 0.3662 0.9325; 0.3986 0.6395 0.1181; 0.3296 0.5759 0.3454; 0.3591 0.5803 0.6086; 0.3209 0.6114 0.8949; 0.3572 0.8700 0.1541; 0.4427 0.7979 0.4209; 0.3501 0.8221 0.6847; 0.4319 0.8763 0.8927; 0.6376 0.1590 0.1272; 0.6301 0.1304 0.3920; 0.6722 0.0934 0.6262; 0.6107 0.1521 0.8824; 0.5553 0.4291 0.1571; 0.6650 0.3739 0.3646; 0.5888 0.3676 0.6487; 0.6425 0.4170 0.9002; 0.6231 0.6754 0.0672; 0.6344 0.6020 0.3077; 0.6627 0.6121 0.5909; 0.5332 0.6696 0.8075; 0.5888 0.9243 0.1770; 0.6795 0.8817 0.4097; 0.5755 0.8775 0.6876; 0.6743 0.9175 0.9363; 0.8744 0.1615 0.1445; 0.8815 0.1055 0.3896; 0.9144 0.1194 0.6381; 0.8564 0.1343 0.8853; 0.7861 0.4322 0.1570; 0.9186 0.3510 0.4234; 0.8330 0.3457 0.6666; 0.8931 0.3762 0.9021; 0.9163 0.6531 0.1161; 0.8767 0.6155 0.3816; 0.8985 0.6049 0.6352; 0.8267 0.6315 0.8722; 0.8553 0.8867 0.1674; 0.9399 0.8598 0.4275; 0.8314 0.8503 0.6629; 0.9092 0.8748 0.8957"}}, "notes_on_the_results": {"doubts": ["Of two searches for the stress-free monoclinic phase, before any neutral vacancy was added, the less distorted cell was kept, which lay 18% of the way to another phase or variant. The other, at 31%, was 34 meV per formula unit lower in r²SCAN+rVV10.", "In r²SCAN, the monoclinic phase distorted past our own limits for counting it as that phase. It ended 0.29 Å rms from the pure monoclinic phase, with 5 atoms over 0.7 Å from its sites, and 27% of the way to the Pbcn phase.", "The cell that is listed as tetragonal is so only on average. It has distorted with the cell's own period, and only 69% of the Hf and Zr that could have eight bonds keep them. An undistorted tetragonal phase would lie higher."]}, "run_times": ["one phase's search with PET-MAD, and its r²SCAN+rVV10 relaxations in our DFT code, 20 runs (96 atoms): 276 to 1,598 s each on 8 vCPUs (AMD EPYC, Intel Xeon).", "tighter r²SCAN+rVV10 relaxations of the phases in our DFT code, 8 runs (96 atoms): 49 to 547 s each on 8 vCPUs (AMD EPYC, Intel Xeon).", "r²SCAN+rVV10 single points in our DFT code, with a search for lower electronic states and Bader charges (96 atoms): 1,475 s on 8 vCPUs (Intel Xeon).", "the phases, bands and saddle relaxed again in r²SCAN, in our DFT code, with steps from PET-MAD (96 atoms): 318 s on 8 vCPUs (Intel Xeon).", "tighter r²SCAN relaxations of the phases in our DFT code (96 atoms): 412 s on 8 vCPUs (Intel Xeon).", "r²SCAN single points in our DFT code, with a search for lower electronic states (96 atoms): 169 s on 8 vCPUs (AMD EPYC).", "the phases, bands and saddle relaxed again in PBEsol, in our DFT code, with steps from PET-MAD (96 atoms): 119 s on 8 vCPUs (Intel Xeon).", "tighter PBEsol relaxations of the phases in our DFT code (96 atoms): 252 s on 8 vCPUs (Intel Xeon).", "PBEsol single points in our DFT code, with a search for lower electronic states (96 atoms): 44 s on 8 vCPUs (AMD EPYC).", "the phases, bands and saddle relaxed again in LDA, in our DFT code, with steps from PET-MAD (96 atoms): 150 s on 8 vCPUs (AMD EPYC).", "tighter LDA relaxations of the phases in our DFT code (96 atoms): 163 s on 8 vCPUs (AMD EPYC).", "LDA single points in our DFT code, with a search for lower electronic states (96 atoms): 101 s on 8 vCPUs (Intel Xeon).", "HSE06 single points in our DFT code, with a search for lower electronic states (96 atoms): 30 s on one H100."]}